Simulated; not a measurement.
{"formula": "MnAl2H5", "space_group": "I4mm", "property": "effective masses", "method": {"name": "r²SCAN without spin–orbit coupling or phonons, as the bare bands' conductivity masses, averaged over each edge's carriers at 300 K", "program": "The DFT code and BoltzTraP2 26.3.1", "known_error": "We have no test on the edges of a gap that may lie between d levels, whose masses depend strongly on the functional."}, "notes": ["A carrier's mass is the harmonic mean over directions.", "The distance to the next band is the least at one k-point, among the states within 0.1 eV of the edge.", "Coordinates of k are in the reciprocal axes of the conventional cell."], "caution": "Some of these results are doubtful; see the notes after them.", "values": {"electron_mass_mₑ": 0.96, "electron_masses_by_direction_mₑ": {"in the ab plane": 0.94, "along c": 0.99}, "electron_density_of_states_mass_mₑ": 4.2, "effective_density_of_conduction_states_at_300_K_per_cm3": 2.2e+20, "conduction_bottom_at": "near k = (0.5, 0.14, 0.5)", "distance_to_the_next_conduction_band_eV": 0.97, "hole_mass_mₑ": 0.82, "hole_masses_by_direction_mₑ": {"in the ab plane": 1.5, "along c": 0.43}, "hole_density_of_states_mass_mₑ": 0.97, "effective_density_of_valence_states_at_300_K_per_cm3": 2.4e+19, "valence_top_at": "Γ", "distance_to_the_next_valence_band_eV": 2.74}, "structure": {"cell": {"a": 4.157, "c": 6.35}, "sites": [["Mn", "2a", 0, 0, 0], ["Al", "4b", 0, 0.5, 0.2446], ["H", "2a", 0, 0, 0.241], ["H", "8c", 0.2356, 0.2356, 0.4904]], "relaxed_in": "r²SCAN", "starting_structure": "a calculated one from the Alexandria database"}, "ground_state": {"method": "r²SCAN", "program": "dft", "energy_above_hull_meV_per_atom": 72, "magnetic_order": "none"}, "notes_on_the_results": {"notes": ["HSE06 puts the conduction bottom at zone-boundary point k = (0.5, 0, 0.5), so the electrons' masses may differ from these.", "The remaining notes are on the crystal's structure and ground state.", "At its size, the gap in r²SCAN is typically 20 to 40% too narrow, by our tests, and can be under half the real one."]}, "run_times": {"this_property": ["r²SCAN single point with band energies, 6 runs (8 atoms, 200 k-points): from 5 s (bands at 1 k-point) to 13 s (bands at 257 k-points) on 4 vCPUs (Intel Xeon), summing to 58 s.", "BoltzTraP2, band interpolation and Boltzmann transport (8 atoms, 2 bands, 604 irreducible k-points): 20 s on 4 vCPUs (Intel Xeon).", "Together these used 5.2 vCPU-minutes."]}}